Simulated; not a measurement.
{"formula": "VP4", "space_group": "C2/c", "property": "Bader charges", "method": {"name": "r²SCAN, with Bader's analysis of the density", "program": "our DFT code", "known_error": "In our tests on over 100 crystals, our DFT code's and VASP's mean charges of an element differed by 0.01 e in the median, and by about 0.3 e at most, in perchlorates, where our DFT code's match a calculation with all the electrons."}, "notes": ["Sites are numbered by element in the order of the structure's list, and are given only where an element's atoms differ by 0.05 e or more.", "A Bader charge is not an oxidation state: in a salt it's usually smaller, and in an alloy it also counts how the atoms share the space.", "Our own script averages the atoms' charges, and gives any maximum of the density on a bond between two like atoms of a non-metal or metalloid to those atoms.", "The remaining notes are on the crystal's structure and ground state.", "r²SCAN can choose the wrong magnetic order, or give one to a crystal that really has none."], "caution": "The crystal's structure or ground state is in some doubt; see the notes after the results.", "values": {"mean_charges_e": {"V": 1.19, "P": -0.3}, "charges_of_unlike_sites_e": {"P1": -0.43, "P2": -0.16}, "mean_basin_volumes_Å3": {"V": 10.4, "P": 18.1}}, "structure": {"cell": {"a": 5.308, "b": 11.088, "c": 6.073, "beta": 112.02}, "sites": [["V", "4e", 0, 0.0677, 0.25], ["P", "8f", 0.2227, 0.4111, 0.3227], ["P", "8f", 0.223, 0.2705, 0.8136]], "relaxed_in": "r²SCAN", "starting_structure": "a measured one from the Crystallography Open Database"}, "ground_state": {"method": "r²SCAN", "program": "our DFT code", "energy_above_hull_meV_per_atom": 0, "magnetic_order": "antiferromagnetic"}, "notes_on_the_results": {"notes": ["The remaining notes are on the crystal's structure and ground state.", "Calculated moments can open a gap as narrow as this crystal's in one that is really a metal, as r²SCAN's do in TaSe₂, though a real gap may also be wider."]}, "run_times": {"this_property": ["Our DFT code, r²SCAN single point with Bader charges (20 atoms, 120 k-points, spin-polarised): 25 s on 16 vCPUs (AMD EPYC)."]}}